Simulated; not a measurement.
{"formula": "Ba2Pd5Au5", "space_group": "Pmmm", "property": "plasma frequency and Fermi velocity", "method": {"name": "r²SCAN", "program": "The DFT code and BoltzTraP2 26.3.1", "known_error": "In our tests on 28 metals, its plasma frequencies missed the measured ones by 13% in the median and were mostly too high, most of all in the magnets Fe and FeSn, at 1.7 and 2.6 times the measured."}, "notes": ["BoltzTraP2 interpolated the bands from 990 irreducible k-points. The sums over the Fermi surface are at 300 K, without spin–orbit coupling. The plasma frequency is Drude's, unscreened. All electrons are taken to have one mean free path λ, which isn't calculated. Correlations that make electrons heavier are left out."], "structure": {"cell": {"a": 4.431, "b": 5.692, "c": 9.884}, "sites": [["Ba", "1a", 0, 0, 0], ["Ba", "1g", 0, 0.5, 0.5], ["Pd", "1d", 0.5, 0, 0.5], ["Pd", "4v", 0.5, 0.2484, 0.2498], ["Au", "1f", 0.5, 0.5, 0], ["Au", "2q", 0, 0, 0.3334], ["Au", "2r", 0, 0.5, 0.1736]], "relaxed_in": "r²SCAN", "starting_structure": "a calculated one from the Open Quantum Materials Database"}, "values": {"plasma_frequency_eV": 3.67, "rms_fermi_velocity_1e5_m_per_s": 6.94, "resistivity_times_mean_free_path_1e-16_ohm_m2": 27.7, "lowest_plasma_frequency_eV": 2.71, "highest_plasma_frequency_eV": 5.08, "resistivity_times_mean_free_path_along_best_axis_1e-16_ohm_m2": 16.0, "resistivity_times_mean_free_path_along_worst_axis_1e-16_ohm_m2": 45.3}, "ground_state": {"method": "r²SCAN", "program": "dft", "energy_above_hull_meV_per_atom": 0, "magnetic_order": "none"}, "notes_on_the_results": {"notes": ["The plasma frequency is 5.08 eV along a, 2.71 along c and 2.71 along b, with a root mean square of 3.67. On their own k-mesh, these sums have 0.22 states per eV and atom at the Fermi level.", "The resistivity times λ is 16.0 × 10⁻¹⁶ Ω m² along a, 42.0 along c and 45.3 along b, with a harmonic mean of 27.7."]}, "run_times": {"this_property": ["r²SCAN single point with band energies, 8 runs (12 atoms, 180 k-points): from 13 s (bands at 64 k-points) to 38 s (bands at 384 k-points) on 16 vCPUs, summing to 3.7 min.", "BoltzTraP2, band interpolation and Boltzmann transport, 4 runs (12 atoms, 8 bands): from 5 s (64 irreducible k-points) to 8 s (990 irreducible k-points) on 4 vCPUs (Intel Xeon), summing to 24 s.", "Together these used 61 vCPU-minutes."]}}